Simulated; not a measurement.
{"series": "Core levels of the products of the adsorption of compounds of Hf on hydroxylated bixbyite In₂O₃(111), with 3.4 bridging OH per nm²", "what_changes": "the ligands", "about": "These values are gathered from the members' own records, and the series may have further members that aren't given here. A pair of members is compared in the methods that have both. The methods disagree on it if two put it in opposite orders, each by more than any stated margin, and it's otherwise too close to tell if one is within that margin. Signs are counted likewise. A percentage is null where the mean size is within the margin. Agreement between methods doesn't show that they're right.", "quantities": [{"quantity": "Hf 4f7/2 binding energy from the clean face's vacuum level, in eV", "methods_and_checks": ["Plane-wave PAW DFT in VASP 6.6.1, as the difference of total energies with and without a core hole, corrected on a surface for the hole's periodic images. Each functional takes the same structure, which r²SCAN+rVV10 in our DFT code relaxed, mostly from a learned potential's proposal. Each element's binding energies are tied to one measured line, so the functionals' agreement on their size shows little, and it's their changes between members that test them. The runs have a frozen core, and on our test molecules r²SCAN's 2p shifts of Al, Si, P and S were on average 6 to 7% larger than all-electron PySCF's, by up to 0.6 eV, and some metals' were off by as large a share or more. A small shift whose initial- and final-state parts nearly cancel can be off by a larger one. A member with unlike atoms of an element gives the sort that its note names. Unless the quantity names an element, that atom can be of another element from one member to the next, as the one that binds comes first. Outside metals each face has its own zero, its vacuum level, so a change of binding energy between faces includes that of their potentials, and spectra wouldn't show it as it stands. Members can differ in their site and coverage, and their own records have the known errors."], "members": [{"member": "HfCl4", "note": "4f7/2 of Hf in Cl3Hf, bonded to 3 Cl, and to 3 O of the surface; its sort is unchecked against measurements", "r²SCAN": 21.11, "HSE06": 21.08, "PBEsol": 20.71}, {"member": "Hf(NMe2)4", "note": "4f7/2 of Hf in C8H25HfN4, bonded to 4 N, and to 2 O of the surface; its sort is unchecked against measurements", "r²SCAN": 20.03, "HSE06": 20.01, "PBEsol": 19.72}, {"member": "Hf(NEtMe)4", "note": "4f7/2 of Hf in C12H33HfN4, bonded to 4 N, and to O of the surface; its sort is unchecked against measurements", "r²SCAN": 20.38, "HSE06": 20.39, "PBEsol": 20.03}], "agreement": {"margin": 0.1, "all methods": {"on_each_member's_sign": {"agree": 3, "disagree": 0}, "on_each_pair's_order": {"agree": 3, "disagree": 0}}, "HSE06 against r²SCAN": {"on_each_member's_sign": {"agree": 3, "disagree": 0}, "on_each_pair's_order": {"agree": 3, "disagree": 0}, "mean_difference": -0.0133, "mean_absolute_difference_as_percent_of_the_mean_size": 0.1, "mean_absolute_difference_in_changes_between_members_as_percent_of_their_mean_size": 3.7}, "PBEsol against r²SCAN": {"on_each_member's_sign": {"agree": 3, "disagree": 0}, "on_each_pair's_order": {"agree": 3, "disagree": 0}, "mean_difference": -0.353, "mean_absolute_difference_as_percent_of_the_mean_size": 1.7, "mean_absolute_difference_in_changes_between_members_as_percent_of_their_mean_size": 8.3}}}, {"quantity": "shift of the named atom's line from the free molecule's, in eV", "methods_and_checks": ["Plane-wave PAW DFT in VASP 6.6.1, as the difference of total energies with and without a core hole, corrected on a surface for the hole's periodic images. Each functional takes the same structure, which r²SCAN+rVV10 in our DFT code relaxed, mostly from a learned potential's proposal. Each element's binding energies are tied to one measured line, so the functionals' agreement on their size shows little, and it's their changes between members that test them. The runs have a frozen core, and on our test molecules r²SCAN's 2p shifts of Al, Si, P and S were on average 6 to 7% larger than all-electron PySCF's, by up to 0.6 eV, and some metals' were off by as large a share or more. A small shift whose initial- and final-state parts nearly cancel can be off by a larger one. A member with unlike atoms of an element gives the sort that its note names. Unless the quantity names an element, that atom can be of another element from one member to the next, as the one that binds comes first. Outside metals each face has its own zero, its vacuum level, so a change of binding energy between faces includes that of their potentials, and spectra wouldn't show it as it stands. Members can differ in their site and coverage, and their own records have the known errors."], "members": [{"member": "HfCl4", "note": "4f7/2 of Hf in Cl3Hf, bonded to 3 Cl, and to 3 O of the surface; counted from free HfCl4's Hf bonded to 4 Cl; its sort is unchecked against measurements", "r²SCAN": -3.16, "HSE06": -3.18, "PBEsol": -3.17}, {"member": "Hf(NMe2)4", "note": "4f7/2 of Hf in C8H25HfN4, bonded to 4 N, and to 2 O of the surface; counted from free Hf(NMe2)4's Hf bonded to 4 N; its sort is unchecked against measurements", "r²SCAN": -0.16, "HSE06": -0.18, "PBEsol": -0.2}, {"member": "Hf(NEtMe)4", "note": "4f7/2 of Hf in C12H33HfN4, bonded to 4 N, and to O of the surface; counted from free Hf(NEtMe)4's Hf bonded to 4 N; its sort is unchecked against measurements", "r²SCAN": 0.25, "HSE06": 0.27, "PBEsol": 0.17}], "agreement": {"margin": 0.1, "all methods": {"on_each_member's_sign": {"agree": 3, "disagree": 0}, "on_each_pair's_order": {"agree": 3, "disagree": 0}}, "HSE06 against r²SCAN": {"on_each_member's_sign": {"agree": 3, "disagree": 0}, "on_each_pair's_order": {"agree": 3, "disagree": 0}, "mean_difference": -0.00667, "mean_absolute_difference_as_percent_of_the_mean_size": 1.7, "mean_absolute_difference_in_changes_between_members_as_percent_of_their_mean_size": 1.2}, "PBEsol against r²SCAN": {"on_each_member's_sign": {"agree": 3, "disagree": 0}, "on_each_pair's_order": {"agree": 3, "disagree": 0}, "mean_difference": -0.0433, "mean_absolute_difference_as_percent_of_the_mean_size": 3.6, "mean_absolute_difference_in_changes_between_members_as_percent_of_their_mean_size": 2.1}}}, {"quantity": "shift from the substrate's own line, of a surface atom that the species has changed, in eV", "methods_and_checks": ["Plane-wave PAW DFT in VASP 6.6.1, as the difference of total energies with and without a core hole, corrected on a surface for the hole's periodic images. Each functional takes the same structure, which r²SCAN+rVV10 in our DFT code relaxed, mostly from a learned potential's proposal. Each element's binding energies are tied to one measured line, so the functionals' agreement on their size shows little, and it's their changes between members that test them. The runs have a frozen core, and on our test molecules r²SCAN's 2p shifts of Al, Si, P and S were on average 6 to 7% larger than all-electron PySCF's, by up to 0.6 eV, and some metals' were off by as large a share or more. A small shift whose initial- and final-state parts nearly cancel can be off by a larger one. A member with unlike atoms of an element gives the sort that its note names. Unless the quantity names an element, that atom can be of another element from one member to the next, as the one that binds comes first. Outside metals each face has its own zero, its vacuum level, so a change of binding energy between faces includes that of their potentials, and spectra wouldn't show it as it stands. Members can differ in their site and coverage, and their own records have the known errors."], "members": [{"member": "HfCl4", "note": "3d5/2 of surface In bonded to 4 O, and to Cl of the species; its sort is unchecked against measurements", "r²SCAN": 0.55, "HSE06": 0.54, "PBEsol": 0.49}, {"member": "Hf(NMe2)4", "note": "3d5/2 of surface In bonded to 5 O, and to N of the species; its sort is unchecked against measurements", "r²SCAN": 0.2, "HSE06": 0.23, "PBEsol": 0.15}, {"member": "Hf(NEtMe)4", "note": "1s of surface O bonded to H and In, and to Hf of the species; its sort is unchecked against measurements", "r²SCAN": 2.01, "HSE06": 2.04, "PBEsol": 1.78}], "agreement": {"margin": 0.1, "all methods": {"on_each_member's_sign": {"agree": 3, "disagree": 0}, "on_each_pair's_order": {"agree": 3, "disagree": 0}}, "HSE06 against r²SCAN": {"on_each_member's_sign": {"agree": 3, "disagree": 0}, "on_each_pair's_order": {"agree": 3, "disagree": 0}, "mean_difference": 0.0167, "mean_absolute_difference_as_percent_of_the_mean_size": 2.5, "mean_absolute_difference_in_changes_between_members_as_percent_of_their_mean_size": 2.2}, "PBEsol against r²SCAN": {"on_each_member's_sign": {"agree": 3, "disagree": 0}, "on_each_pair's_order": {"agree": 3, "disagree": 0}, "mean_difference": -0.113, "mean_absolute_difference_as_percent_of_the_mean_size": 12.3, "mean_absolute_difference_in_changes_between_members_as_percent_of_their_mean_size": 9.9}}}, {"quantity": "N 1s binding energy from the clean face's vacuum level, in eV", "methods_and_checks": ["Plane-wave PAW DFT in VASP 6.6.1, as the difference of total energies with and without a core hole, corrected on a surface for the hole's periodic images. Each functional takes the same structure, which r²SCAN+rVV10 in our DFT code relaxed, mostly from a learned potential's proposal. Each element's binding energies are tied to one measured line, so the functionals' agreement on their size shows little, and it's their changes between members that test them. The runs have a frozen core, and on our test molecules r²SCAN's 2p shifts of Al, Si, P and S were on average 6 to 7% larger than all-electron PySCF's, by up to 0.6 eV, and some metals' were off by as large a share or more. A small shift whose initial- and final-state parts nearly cancel can be off by a larger one. A member with unlike atoms of an element gives the sort that its note names. Unless the quantity names an element, that atom can be of another element from one member to the next, as the one that binds comes first. Outside metals each face has its own zero, its vacuum level, so a change of binding energy between faces includes that of their potentials, and spectra wouldn't show it as it stands. Members can differ in their site and coverage, and their own records have the known errors."], "members": [{"member": "Hf(NMe2)4", "note": "1s of N in C8H25HfN4, bonded to 2 C and Hf, and to In of the surface; its sort is unchecked against measurements", "r²SCAN": 402.09, "HSE06": 402.14, "PBEsol": 402.26}, {"member": "Hf(NEtMe)4", "note": "1s of N in C12H33HfN4, bonded to 2 C and Hf; the mean of 2 at 402.22 and 1 at 402.57 in r²SCAN; its sort is unchecked against measurements", "r²SCAN": 402.34, "HSE06": 402.4, "PBEsol": 402.47}], "agreement": {"margin": 0.1, "all methods": {"on_each_member's_sign": {"agree": 2, "disagree": 0}, "on_each_pair's_order": {"agree": 1, "disagree": 0}}, "HSE06 against r²SCAN": {"on_each_member's_sign": {"agree": 2, "disagree": 0}, "on_each_pair's_order": {"agree": 1, "disagree": 0}, "mean_difference": 0.055, "mean_absolute_difference_as_percent_of_the_mean_size": 0.0, "mean_absolute_difference_in_changes_between_members_as_percent_of_their_mean_size": 4.0}, "PBEsol against r²SCAN": {"on_each_member's_sign": {"agree": 2, "disagree": 0}, "on_each_pair's_order": {"agree": 1, "disagree": 0}, "mean_difference": 0.15, "mean_absolute_difference_as_percent_of_the_mean_size": 0.0, "mean_absolute_difference_in_changes_between_members_as_percent_of_their_mean_size": 16.0}}}, {"quantity": "C 1s binding energy from the clean face's vacuum level, in eV", "methods_and_checks": ["Plane-wave PAW DFT in VASP 6.6.1, as the difference of total energies with and without a core hole, corrected on a surface for the hole's periodic images. Each functional takes the same structure, which r²SCAN+rVV10 in our DFT code relaxed, mostly from a learned potential's proposal. Each element's binding energies are tied to one measured line, so the functionals' agreement on their size shows little, and it's their changes between members that test them. The runs have a frozen core, and on our test molecules r²SCAN's 2p shifts of Al, Si, P and S were on average 6 to 7% larger than all-electron PySCF's, by up to 0.6 eV, and some metals' were off by as large a share or more. A small shift whose initial- and final-state parts nearly cancel can be off by a larger one. A member with unlike atoms of an element gives the sort that its note names. Unless the quantity names an element, that atom can be of another element from one member to the next, as the one that binds comes first. Outside metals each face has its own zero, its vacuum level, so a change of binding energy between faces includes that of their potentials, and spectra wouldn't show it as it stands. Members can differ in their site and coverage, and their own records have the known errors."], "members": [{"member": "Hf(NMe2)4", "note": "1s of C in C8H25HfN4, bonded to 3 H and N; its sort is unchecked against measurements", "r²SCAN": 289.81, "HSE06": 289.81, "PBEsol": 289.84}, {"member": "Hf(NEtMe)4", "note": "1s of C in C12H33HfN4, bonded to 2 H, N and C; the mean of 2 at 289.96 and 2 at 290.39 in r²SCAN; its sort is unchecked against measurements", "r²SCAN": 290.17, "HSE06": 290.22, "PBEsol": 290.16}], "agreement": {"margin": 0.1, "all methods": {"on_each_member's_sign": {"agree": 2, "disagree": 0}, "on_each_pair's_order": {"agree": 1, "disagree": 0}}, "HSE06 against r²SCAN": {"on_each_member's_sign": {"agree": 2, "disagree": 0}, "on_each_pair's_order": {"agree": 1, "disagree": 0}, "mean_difference": 0.025, "mean_absolute_difference_as_percent_of_the_mean_size": 0.0, "mean_absolute_difference_in_changes_between_members_as_percent_of_their_mean_size": 13.9}, "PBEsol against r²SCAN": {"on_each_member's_sign": {"agree": 2, "disagree": 0}, "on_each_pair's_order": {"agree": 1, "disagree": 0}, "mean_difference": 0.01, "mean_absolute_difference_as_percent_of_the_mean_size": 0.0, "mean_absolute_difference_in_changes_between_members_as_percent_of_their_mean_size": 11.1}}}]}